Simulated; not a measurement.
{"formula": "Pt8Al2Si", "space_group": "C2/m", "property": "optical response and colour of a metal", "method": {"name": "r²SCAN", "program": "dft", "known_error": "In our tests on 21 metals, its reflectance near 633 nm missed the measured one by 4 percentage points in the median, but by 19 to 28 in copper, TiN and AuAl₂, and in an earlier test by 38 in VN."}, "notes": ["The spectrum is that of independent particles, without local fields or spin–orbit coupling. The free electrons' damping isn't calculated, but taken as 0.1 eV. The transitions between bands are smeared by 0.1 eV, and their lifetimes, which would smooth peaks and dips, are left out.", "A reflectance is a flat surface's at normal incidence, and the colour is that of its mirror reflection in daylight. They and ε are means over polarisations. The film is free-standing and has that mean ε, and the sunlight is AM1.5G. The sphere is far smaller than the wavelength, and a value for a range is a mean over photon energy.", "The lowest plasmon is taken as the first energy at which ε₁ rises through zero with an ε₂ under 2, or under 5 if that zero is sharp. The strongest peak of energy loss can lie far higher. Over 8 eV ε₁ often grazes zero, so the plasmon can be many eV wide, and another zero could have counted. Its energy hasn't been tested against measurement."], "values": {"unscreened_plasma_energy_of_free_electrons_eV": 3.73, "least_unscreened_plasma_energy_over_polarisations_eV": 2.9, "polarisation_of_plasmon_and_onset": "in the direction in which the crystal conducts best", "lowest_plasmon_eV": 21.93, "interband_onset_eV": null, "reflectance_percent": {"450 nm": 53, "550 nm": 58, "633 nm": 58, "650 nm": 58}, "permittivity_at_633_nm": {"ε1": -3.0, "ε2": 22}, "interband_ε2": {"0.5 eV": 84, "0.75 eV": 55, "1 eV": 45, "1.25 eV": 36, "1.5 eV": 30, "2 eV": 21, "3 eV": 14, "5 eV": 6.9}, "plasmonic_quality_−ε1/ε2_at_633_nm": 0.14, "colour_CIELAB": {"L*": 80, "a*": -1, "b*": 4, "C*": 4}, "sunlight_absorbed_by_an_opaque_piece_percent": 38, "daylight_through_a_10_nm_film_percent": 22, "width_of_hyperbolic_range_eV": 0.0, "absorption_of_a_small_sphere_in_water_um2_per_um3": {"400 to 700 nm": 15, "700 to 1350 nm": 4.4}, "mean_interband_ε2_from_800_to_2500_nm": 47}, "structure": {"cell": {"a": 16.145, "b": 3.956, "c": 5.442, "beta": 106.44}, "sites": [["Pt", "4i", 0.1061, 0, 0.4179], ["Pt", "4i", 0.1446, 0, 0.9596], ["Pt", "4i", 0.2808, 0, 0.6987], ["Pt", "4i", 0.479, 0, 0.2449], ["Al", "4i", 0.3191, 0, 0.2745], ["Si", "2a", 0, 0, 0]], "relaxed_in": "r²SCAN", "starting_structure": "a calculated one from the Alexandria database"}, "ground_state": {"method": "r²SCAN", "program": "dft", "energy_above_hull_meV_per_atom": 68, "magnetic_order": "none"}, "notes_on_the_results": {"notes": ["The free electrons' plasma energy is 3.73 eV (4.2 along b, 4.0 at 8° from c and 2.9 nearly perpendicular to the bc plane). The plasmon is given for light polarised in the direction in which the crystal conducts best. That polarisation's ε₁ first rises through zero at 3.86 eV, but with an ε₂ of 11 that is too damped to count as a plasmon. The lowest zero that is sharp, or has little loss, is the plasmon at 21.93 eV.", "For light polarised in the direction in which the crystal conducts best, the ε₂ of the transitions between bands is already over 1 at 0.3 eV, the lowest energy that is looked at, so no onset is given. A clear window, in which it stays under 1 just above the plasmon, is looked for only where the plasmon lies under 5 eV.", "At 633 nm, depending on the polarisation, the reflectance runs from 56 to 61%, a contrast of 5 points.", "The absorption of a small sphere of it in water has no strong, clear peak between 0.5 and 5 eV, but rises to 62 μm² per μm³ by 5 eV. The sphere's plasmon needs ε₁ near −3.5 and a small ε₂.", "From 5.37 eV to 6.53 eV, ε₁ is negative for one polarisation and positive for another, and that is the widest of several such stretches. But to count as hyperbolic it has to be larger in size than ε₂ in both, and no such range is 0.05 eV wide. Within that stretch it comes nearest at 5.83 eV, where ε is −0.60 + 6.8i at 34° from c and 0.56 + 6.4i at 50° from a."]}, "run_times": {"this_property": ["r²SCAN single point with independent-particle optics (11 atoms, 405 k-points, 169 bands, k·p interpolation between the k-points): 58 s on 16 vCPUs (AMD EPYC)."]}}